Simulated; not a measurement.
{"formula": "Hf3Ni2Si4", "space_group": "C2/m", "property": "optical response and colour of a metal", "method": {"name": "r²SCAN", "program": "dft", "known_error": "In our tests on 21 metals, its reflectance near 633 nm missed the measured one by 4 percentage points in the median, but by 19 to 28 in copper, TiN and AuAl₂, and in an earlier test by 38 in VN."}, "notes": ["The spectrum is that of independent particles, without local fields or spin–orbit coupling. The free electrons' damping isn't calculated, but taken as 0.1 eV. The transitions between bands are smeared by 0.1 eV, and their lifetimes, which would smooth peaks and dips, are left out.", "A reflectance is a flat surface's at normal incidence, and the colour is that of its mirror reflection in daylight. They and ε are means over polarisations. The film is free-standing and has that mean ε, and the sunlight is AM1.5G. The sphere is far smaller than the wavelength, and a value for a range is a mean over photon energy.", "The lowest plasmon is taken as the first energy at which ε₁ rises through zero with an ε₂ under 2, or under 5 if that zero is sharp. The strongest peak of energy loss can lie far higher. Over 8 eV ε₁ often grazes zero, so the plasmon can be many eV wide, and another zero could have counted. Its energy hasn't been tested against measurement."], "values": {"unscreened_plasma_energy_of_free_electrons_eV": 2.87, "least_unscreened_plasma_energy_over_polarisations_eV": 2.59, "polarisation_of_plasmon_and_onset": "in the direction in which the crystal conducts best", "lowest_plasmon_eV": 19.26, "interband_onset_eV": null, "reflectance_percent": {"450 nm": 47, "550 nm": 50, "633 nm": 51, "650 nm": 52}, "permittivity_at_633_nm": {"ε1": 4.3, "ε2": 21}, "interband_ε2": {"0.5 eV": 59, "0.75 eV": 43, "1 eV": 33, "1.25 eV": 26, "1.5 eV": 25, "2 eV": 21, "3 eV": 14, "5 eV": 12}, "colour_CIELAB": {"L*": 76, "a*": 0, "b*": 3, "C*": 3}, "sunlight_absorbed_by_an_opaque_piece_percent": 46, "daylight_through_a_10_nm_film_percent": 23, "width_of_hyperbolic_range_eV": 0.0, "absorption_of_a_small_sphere_in_water_um2_per_um3": {"400 to 700 nm": 13, "700 to 1350 nm": 4.9}, "mean_interband_ε2_from_800_to_2500_nm": 35}, "structure": {"cell": {"a": 9.555, "b": 3.907, "c": 7.592, "beta": 109.04}, "sites": [["Hf", "2a", 0, 0, 0], ["Hf", "4i", 0.3702, 0, 0.3068], ["Ni", "4i", 0.3331, 0, 0.6699], ["Si", "4i", 0.0957, 0, 0.4173], ["Si", "4i", 0.28, 0, 0.9314]], "relaxed_in": "r²SCAN", "starting_structure": "a calculated one from the Alexandria database"}, "ground_state": {"method": "r²SCAN", "program": "dft", "energy_above_hull_meV_per_atom": 26, "magnetic_order": "none"}, "notes_on_the_results": {"notes": ["The free electrons' plasma energy is 2.87 eV (3.3 at 32° from a, 2.6 along b and 2.6 at 13° from c). The plasmon is given for light polarised in the direction in which the crystal conducts best. That polarisation's ε₁ first rises through zero at 1.59 eV, but with an ε₂ of 18 that is too damped to count as a plasmon. The lowest zero that is sharp, or has little loss, is the plasmon at 19.26 eV.", "For light polarised in the direction in which the crystal conducts best, the ε₂ of the transitions between bands is already over 1 at 0.3 eV, the lowest energy that is looked at, so no onset is given. A clear window, in which it stays under 1 just above the plasmon, is looked for only where the plasmon lies under 5 eV.", "At 633 nm, depending on the polarisation, the reflectance runs from 46 to 54%, a contrast of 8 points.", "The absorption of a small sphere of it in water has no strong, clear peak between 0.5 and 5 eV, but rises to 38 μm² per μm³ by 5 eV. The sphere's plasmon needs ε₁ near −3.5 and a small ε₂.", "From 0.35 eV to 1.62 eV, ε₁ is negative for one polarisation and positive for another, and that is the widest of several such stretches. But to count as hyperbolic it has to be larger in size than ε₂ in both, and no such range is 0.05 eV wide. Within that stretch it comes nearest at 1.04 eV, where ε is −11 + 33i perpendicular to the bc plane and 10 + 27i along c."]}, "run_times": {"this_property": ["r²SCAN single point with independent-particle optics (9 atoms, 480 k-points, 240-point k-mesh for the optics, 133 bands, k·p interpolation between the k-points): 3.0 min on 4 vCPUs (AMD EPYC)."]}}